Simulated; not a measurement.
{"subject": "Diffusion of one Ti adatom on Ti(0001) under 1.5% of biaxial tension", "series": ["Adatoms on Ti(0001) under 1.5% of biaxial tension, in which the adatom changes", "Ti adatoms on Ti(0001), under strain, in which the biaxial strain changes"], "substrate": "The cell has Ti₆₄ and one adatom, in 11.78 × 11.78 Å at 60°, and is 22.2 Å high. It was cut from the hcp crystal (a = 2.901 Å in PBEsol, and r²SCAN+rVV10's c/a of 1.580), with close-packed rows along x, and its lowest 32 atoms are held. In PBEsol the slab's moments of over 0.3 μB are all parallel. The clean slab was relaxed in each semilocal method, also from one random shake, which found nothing lower by over 0.02 eV. No other reconstruction was tried, whatever the real face does.", "method": {"PBEsol": "Plane-wave PAW in the DFT code, with a cutoff of 420 eV (the middle of a smooth one), 3 × 3 k-points centred on Γ, Gaussian smearing of 0.15 eV extrapolated to zero, and a dipole correction. Spin is collinear, with a free moment. Each site and saddle is converged to 0.03 eV/Å on DFT's own forces, and each saddle's DFT curvature along its path is negative or nearly zero, unless a doubt says otherwise. Forces had an SCF tolerance of 1e-6 eV an atom, which is looser than the default. Each energy had the default, and the program's search for lower electronic states. In a magnetic slab that search keeps the order of the slab's moments.", "r²SCAN+rVV10": "Converged in the same way at its own lattice constant (+0.9%), with a cutoff of 450 eV. Its points began at PBEsol's, and it had no search of its own for other sites or paths.", "RPBE": "Converged in the same way at its own lattice constant (+2.3%), with a cutoff of 420 eV. Its points began at PBEsol's, and it had no search of its own for other sites or paths.", "search": "The learned potential PET-MAD-S v1.6.0, corrected to this case's 16 PBEsol points, proposed the structures. From 6 unlike places it found 1 site and traced 2 paths between sites, and 5 exchanges with one surface atom, of which DFT followed the lowest if it came within about 0.6 eV of the hops. Every energy here is DFT's, but which sites a saddle joins, and the stability of each point in other directions, rest on that corrected potential.", "left_out": "The energies have no zero-point or thermal part, and no spin–orbit coupling. The cell is neutral, and the surface has no defects but those named."}, "known_errors": ["No measurement on a strained, capped, alloyed or partly covered metal was compared. Against 87 measured barriers on flat faces, mostly of metals, r²SCAN+rVV10's median error is 26% (0.08 eV), more often too high than too low, which misses our mark of 20%. Between cases that share an adatom or a substrate and differ by over 0.1 eV, it has the right order in 169 of 186 pairs, with a mean error of 47% of the mean difference. The measurements have errors too, and those of different laboratories sometimes differ severalfold. On the 67 that all three have, the median errors are 25% in r²SCAN+rVV10, 26% in PBEsol and 19% in RPBE.", "Against 26 measured adsorption energies of metal atoms, nearly all on metals, r²SCAN+rVV10's median error is 26% (0.53 eV; always guessing the measured median gives 15%), and it binds too strongly in 21. That misses our mark of 10%.", "A harder search from other starts, begun on another potential, was made for 24 random cases of this sort. It changed none of 31 barriers by over 0.03 eV, and 2 more had a value in only one of the searches. Rearranged structures are only met by chance, and it met one over 0.1 eV below the usual search's lowest in 1 of those cases. In one its lowest site was 1.6 eV (20%) higher.", "In 15 random cases on flat metals, two more layers with a finer k-mesh and more vacuum changed barriers by a mean of 0.01 eV (2% of their mean size) and at most 0.03 eV, and adsorption energies by a mean of 0.04 eV (1% or less of their mean size) and at most 0.14 eV. In 1 case the larger cell gave no barrier. In one more the two cells' lowest sites were unlike structures, 2.8 eV apart.", "In 11 random cases on flat metals, a wider cell changed barriers by a mean of 0.01 eV (3% of their mean size) and at most 0.07 eV, and adsorption energies by a mean of 0.04 eV (1% of their mean size) and at most 0.11 eV. In one more the two cells' lowest sites were unlike structures, 1.1 eV apart."], "meanings": "An adsorption energy is from the clean slab and the free atom, and is negative where the atom binds. A barrier for hopping is the highest saddle on the lowest route that was found from the adatom's lowest site to a copy of it, less that site's energy. A structure counts as rearranged, and not as a site, if an atom of the slab has left its place, or if the adatom lies over 2 Å below where it would touch the slab from above (by covalent radii).", "energies_eV": {"barrier for hopping, in the easiest direction": {"PBEsol": 0.093, "r²SCAN+rVV10": 0.252, "RPBE": 0.064}, "adsorption energy": {"PBEsol": -5.002, "r²SCAN+rVV10": -4.088, "RPBE": -4.02}}, "agreement_between_methods": ["The barrier for hopping spans 0.188 eV among these 3 methods, or 138% of their mean size.", "The adsorption energy spans 0.982 eV among these 3 methods, or 22% of their mean size.", "They agree on the sign of each energy that more than one of them gives."], "rates_per_second": {"about": "At 25, 100, 250 and 400 °C, for crossing one copy of that saddle from the site that its barrier counts from, by transition-state theory with no tunnelling or recrossing. Every method takes PBEsol's prefactors, which treat the adatom alone, on a held slab, as a quantum harmonic oscillator. The prefactors haven't been checked against measurements, and an error of 0.1 eV in a barrier changes a rate 49-fold at 25 °C and 5.6-fold at 400 °C.", "hopping, in the easiest direction": {"prefactor": "1.2e12, 1.2e12, 1.2e12, 1.2e12 (from vibrations of 1.5, 1.8 and 6.2 THz at the site, and 2.3 and 6.2 THz across the saddle)", "note": "The barrier is under 3 kT from 25 °C in RPBE, and from 100 °C in PBEsol. The motion is then no longer by separate hops, and the rate is only a scale.", "PBEsol": "3.2e10, 6.6e10, 1.5e11, 2.4e11", "r²SCAN+rVV10": "6.6e7, 4.7e8, 4.5e9, 1.6e10", "RPBE": "9.9e10, 1.6e11, 2.9e11, 4.0e11", "fastest_over_slowest": "1.5e3, 3.5e2, 65, 26"}}, "routes_in_PBEsol": {"barrier for hopping, in the easiest direction": "Routes of this height span the whole plane. On the corrected potential one of them has 2 moves, of 0.6 and 2.4 Å, and advances by (-1.5, -2.5) Å."}, "sites_and_saddles_in_PBEsol": {"lowest site": {"place": "0.4 Å from the site atop an atom", "nearest_neighbours_A": "1 Ti at 2.22", "height_over_the_clean_slab's_outermost_atom_A": 1.8, "most_displaced_atom_of_the_slab": "Ti, by 0.38 Å", "adatom's_Hirshfeld_moment_muB_along_the_top_layer's": 1.19, "change_in_the_work_function_eV": -0.4, "atoms_around_the_adatom_A": "Ti 0.00 0.00 0.00; Ti 0.00 -0.42 -2.18; Ti -1.41 2.04 -1.74; Ti 1.41 2.04 -1.74; Ti -2.80 -0.34 -1.70; Ti 2.80 -0.34 -1.70; Ti -1.41 -2.90 -1.70; Ti 1.41 -2.90 -1.70"}, "saddle of the hop": {"energy_over_the_lowest_site_eV": 0.093, "place": "a bridge", "nearest_neighbours_A": "2 Ti at 2.51, 1 Ti at 2.95", "height_over_the_clean_slab's_outermost_atom_A": 1.85, "most_displaced_atom_of_the_slab": "Ti, by 0.19 Å", "adatom's_Hirshfeld_moment_muB_along_the_top_layer's": 1.09, "change_in_the_work_function_eV": -0.39, "adatom's_rough_share_of_the_motion_along_the_path": 0.81, "atoms_around_the_adatom_A": "Ti 0.00 0.00 0.00; Ti 0.66 -1.31 -2.04; Ti -0.80 1.22 -2.04; Ti 2.02 1.17 -1.80; Ti -2.12 -1.23 -1.77; Ti 3.54 -1.25 -1.76; Ti 0.68 3.69 -1.76"}}, "clean_surface": {"work_function_eV": {"PBEsol": 4.42, "r²SCAN+rVV10": 4.02, "RPBE": 3.94}, "top_layer's_d_band_centre_from_the_Fermi_level_eV": {"PBEsol": {"Ti": 1.02}}, "largest_Hirshfeld_moment_of_an_atom_muB": {"PBEsol": 0.86, "r²SCAN+rVV10": 1.74, "RPBE": 1.25}}, "free_atom": {"moment_muB": {"PBEsol": 4.0, "r²SCAN+rVV10": 4.0, "RPBE": 3.7}, "note": "Each is that method's lowest state, while the real atom has 2 unpaired electrons (by ASE's table)."}, "run_times": ["r²SCAN+rVV10 relaxation of a bulk metal in the DFT code (2 atoms): 12 s on 8 vCPUs (AMD EPYC).", "r²SCAN+rVV10 relaxation of a clean slab (64 atoms): 1,852 s on 16 vCPUs (AMD EPYC).", "PBEsol relaxation of a bulk metal in the DFT code (2 atoms): 9 s on 8 vCPUs (AMD EPYC).", "PBEsol relaxation of a clean slab, 2 runs (64 atoms): 82 to 551 s each on 16 vCPUs (Intel Xeon).", "search for sites and paths on the learned potential PET-MAD-S v1.6.0 (65 atoms): 198 s on 8 vCPUs (Intel Xeon).", "PBEsol single points that steer the search in the DFT code, 4 runs (65 atoms): 489 to 1,488 s each on 16 vCPUs (AMD EPYC, AMD EPYC 9755, Intel Xeon, Intel Xeon Platinum 8259CL).", "search for sites and paths on the learned potential PET-MAD-S v1.6.0, corrected to the DFT points so far, 4 runs (65 atoms): 92 to 356 s each on 8 vCPUs (AMD EPYC).", "PBEsol points that settle a minimum, and its search for lower states, in the DFT code (65 atoms): 787 s on 16 vCPUs (AMD EPYC).", "PBEsol points that settle a saddle, and its search for lower states, in the DFT code, 2 runs (65 atoms): 800 to 1,136 s each on 16 vCPUs (AMD EPYC).", "PBEsol single point of a clean slab, with the search for lower states, in the DFT code (64 atoms): 774 s on 16 vCPUs (Intel Xeon).", "PBEsol states of a free atom in the DFT code (1 atoms): 24 s on 8 vCPUs (AMD EPYC).", "PBEsol single points for the adatom's vibrations in the DFT code, 2 runs (65 atoms): 292 to 1,521 s each on 16 vCPUs (AMD EPYC, Intel Xeon).", "r²SCAN+rVV10 single point of a clean slab, with the search for lower states, in the DFT code (64 atoms): 624 s on 16 vCPUs (Intel Xeon 6975P-C).", "r²SCAN+rVV10 states of a free atom in the DFT code (1 atoms): 146 s on 8 vCPUs (AMD EPYC).", "r²SCAN+rVV10 points that settle a minimum, and its search for lower states, in the DFT code (65 atoms): 1,664 s on 16 vCPUs (AMD EPYC).", "r²SCAN+rVV10 points that settle a saddle, and its search for lower states, in the DFT code, 2 runs (65 atoms): 1,675 to 2,453 s each on 16 vCPUs (Intel Xeon).", "RPBE relaxation of a bulk metal in the DFT code (2 atoms): 9 s on 8 vCPUs (AMD EPYC).", "RPBE relaxation of a clean slab, 2 runs (64 atoms): 195 to 760 s each on 16 vCPUs (Intel Xeon, Intel Xeon Platinum 8488C).", "RPBE single point of a clean slab, with the search for lower states, in the DFT code (64 atoms): 773 s on 16 vCPUs (AMD EPYC).", "RPBE states of a free atom in the DFT code (1 atoms): 65 s on 8 vCPUs (AMD EPYC).", "RPBE points that settle a minimum, and its search for lower states, in the DFT code (65 atoms): 950 s on 16 vCPUs (AMD EPYC).", "RPBE points that settle a saddle, and its search for lower states, in the DFT code, 2 runs (65 atoms): 730 to 1,188 s each on 16 vCPUs (AMD EPYC, Intel Xeon)."]}